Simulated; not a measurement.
{"formula": "Ba2CdS2I2", "space_group": "I4/mmm", "property": "effective masses", "method": {"name": "r²SCAN+rVV10 without spin–orbit coupling or phonons, as the bare bands' conductivity masses, averaged over each edge's carriers at 300 K", "program": "The DFT code and BoltzTraP2 26.3.1"}, "notes": ["A carrier's mass is the harmonic mean over directions.", "The distance to the next band is the least at one k-point, among the states within 0.1 eV of the edge.", "Values are capped at 50 mₑ. A heavier mass is only rough, and the interpolation's noise can make it far too light.", "Coordinates of k are in the reciprocal axes of the conventional cell."], "caution": "Some of these results are doubtful; see the notes after them.", "structure": {"cell": {"a": 5.102, "c": 17.709}, "sites": [["Ba", "4e", 0, 0, 0.3876], ["Cd", "2a", 0, 0, 0], ["S", "4c", 0, 0.5, 0], ["I", "4e", 0, 0, 0.184]], "relaxed_in": "r²SCAN+rVV10", "starting_structure": "a calculated one from the Alexandria database"}, "values": {"electron_mass_mₑ": 0.35, "electron_masses_by_direction_mₑ": {"in the ab plane": 0.29, "along c": 0.59}, "electron_density_of_states_mass_mₑ": 0.36, "effective_density_of_conduction_states_at_300_K_per_cm3": 5.4e+18, "conduction_bottom_at": "zone-boundary point k = (0, 0, 1)", "distance_to_the_next_conduction_band_eV": 1.39, "hole_mass_mₑ": 0.36, "hole_masses_by_direction_mₑ": {"in the ab plane": 0.24, "along c": "over 50"}, "hole_density_of_states_mass_mₑ": 1.1, "effective_density_of_valence_states_at_300_K_per_cm3": 2.9e+19, "valence_top_at": "zone-boundary point k = (0.5, 0.5, 0)", "distance_to_the_next_valence_band_eV": 1.24}, "ground_state": {"method": "r²SCAN+rVV10", "program": "dft", "energy_above_hull_meV_per_atom": 14, "magnetic_order": "none"}, "notes_on_the_results": {"notes": ["Holes, whose edge lies at the zone-boundary point k = (0.5, 0.5, 0): 0.24 mₑ in the ab plane and 33000 along c, with a harmonic mean of 0.36. Their density-of-states mass, with all bands and valleys, is 1.10 mₑ. At the edge's own wavevector, the next band lies 1.31 eV lower. Among the states within 0.1 eV of the edge, that vertical distance falls to about 1.24 eV.", "The gap of these bands, 0.51 eV, is well under HSE06's with spin–orbit coupling, 0.96, so a light band's mass is probably too light.", "The remaining notes are on the crystal's structure and ground state.", "At its size, the gap in r²SCAN+rVV10 is typically 20 to 40% too narrow, by our tests, and can be under half the real one."], "on_the_method": {"known_error": "These bands' gap is far from HSE06's, which our tests don't cover, and a light band's mass can then be off by a factor of two or more."}}, "run_times": {"this_property": ["r²SCAN+rVV10 single point with band energies, 2 runs (7 atoms, 100 k-points): 10 s (bands at 1 k-point) and 14 s (bands at 30 k-points) on 4 vCPUs (Intel Xeon).", "r²SCAN+rVV10 single point with band energies, 5 runs (7 atoms, 100 k-points): from 6 s (bands at 175 k-points) to 19 s (bands at 320 k-points) on 16 vCPUs, summing to 62 s.", "BoltzTraP2, band interpolation and Boltzmann transport (7 atoms, 2 bands, 516 irreducible k-points): 13 s on 4 vCPUs (AMD EPYC).", "Together these used 19 vCPU-minutes."]}}